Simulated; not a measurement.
{"material": "amorphous SiO₂/largely crystalline HfO₂ with an oxide layer of 75% Ti and 25% C", "family": "dipole layers between amorphous silica and largely crystalline hafnia", "design": {"dopant": "Ti", "codopant": "C", "share": 25}, "added_cations_1e14_per_cm2": {"C": 1.81, "Ti": 5.44}, "method": "Learned potentials made this structure. NEP89 quenched the two films, and PET-MAD relaxed them, and then, with every mass set to 25 u, melted the middle of the stack at 5000 K, held it at 3200 K for 4.5 ps, cooled it to 1400 K in 9 ps and then to 100 K, and relaxed it. r²SCAN at 500 eV (PAW, Γ point, dipole correction) then relaxed it for up to 12 steps, towards 0.12 eV/Å. Atoms tagged 0 stayed where the potentials put them, and those tagged 2 moved as one body. The undoped stacks' and crystalline oxides' values were calculated beforehand in the DFT code, with the same PAW files. A threshold shift is the vacuum step of a blank, which is the same stack with a layer of HfO₂, less this stack's. In trials with C alone, no chain of bonds joined the silica to the hafnia in 12 of 16 cells. The shift of such a cell is that of two separate faces with the oxide between them, and not of a bonded gate stack. About half of the carbon was free CO₂.", "check_against_measurements": "This method missed its check: for six elements, differences between mean shifts were 0.32 V off, where 0.25 was allowed and predicting no change gives 0.44. That supports a large change's direction, and not its size. The other quantities are unchecked. No measured shift was compared for C. Measured with Ti alone, in other stacks: about +0.25 V for 1 nm of its oxide (Maeng et al., Applied Physics Letters 96, 082905, 2010).", "limits": "There is no silicon channel, gate metal or fixed charge, and the layer was put at the interface by hand. The potentials have no explicit long-range electrostatics. PET-MAD's energies favour large dipoles more than r²SCAN's do, so it probably exaggerates differences between layers. The slab's free faces can set its gap. The melt's height is fixed by an assumed volume for each oxide, which the added thickness mostly repeats.", "note": "This is one small glass. Its step scatters from glass to glass by 0.6 to 1.2 V, depending on the layer, so only the mean of many is a prediction. A state's shares are as the DFT code divides it among the atoms, and another division would give other shares.", "zero_of_the_shifts": "The blank only adds HfO₂ to HfO₂, which should shift nothing, yet its vacuum step lies 0.26 ± 0.05 V from that of the stack with no layer, for an unknown cause. So the zero of these shifts is unsure by about that much, and those from the blank were mostly more negative than the measured ones. This layer's mean shift is negative from the blank and positive from the stack with no layer, so the calculation doesn't show which way it moves a threshold.", "threshold_shift_of_all_cells_V": {"mean": -0.143, "standard_error": 0.059, "cells": 124, "mean_from_the_stack_with_no_layer": 0.131}, "r2SCAN": {"vacuum_step_hafnia_less_silica_eV": -0.574, "slab_gap_eV": 3.157, "highest_filled_state_shares": {"Si": 0.0, "O": 0.94, "Hf": 0.05, "Ti": 0.0, "C": 0.0}, "lowest_empty_state_shares": {"Si": 0.0, "O": 0.22, "Hf": 0.06, "Ti": 0.72, "C": 0.0}, "threshold_shift_V": -0.97, "largest_force_left_eV_per_angstrom": 4.471, "dopants": {"C": {"effective_coordination_number": 2.03, "oxygen_bond_angstrom": 1.207, "share_of_its_oxygens_on_Si": 0.25, "share_of_its_oxygens_on_Hf": 0.0}, "Ti": {"effective_coordination_number": 4.62, "oxygen_bond_angstrom": 1.891, "share_of_its_oxygens_on_Si": 0.21, "share_of_its_oxygens_on_Hf": 0.71}}, "Si_O_Si_bridges": 43, "oxygens_on_one_Si": 10, "O_O_bonds": 0}, "structure_from_the_learned_potentials": {"cell_angstrom": [10.5, 10.5, 29.0], "elements": "Si O Si Si Si O O O O Si O O Si O O O O O Si O O Si O O Si Si O Si O Si O O O O Si O O Si O Si O O O Si Si O Si Si Si O Si O O O Si O O O O O O O O Si O O O O O Si O O Hf O Hf O O O O O O Hf O O O Hf Hf O Hf O O Hf Hf Hf O O Hf O Hf O O Hf Hf Hf O Hf O O O Hf O O Hf Hf Hf O O O O O O Hf O O Hf O O O O O O O O O O Hf O O Hf Hf O O O O Ti O O C O O C O O O O Ti O O O O O Ti O O Ti Ti O Ti", "tags": "000010011100010000011100110110011101101110000110110000111001101111001000221212122212212122222111211121122122221122122121122111222221111112111111111111111111111111111111", "positions_angstrom": [[8.664, 9.329, 6.142], [10.185, 8.838, 6.081], [7.684, 6.596, 5.995], [7.259, 2.282, 8.421], [8.033, 8.411, 14.315], [2.057, 10.131, 6.063], [5.978, 1.662, 7.627], [3.167, 6.077, 11.89], [5.157, 7.747, 11.608], [2.763, 2.412, 9.042], [9.453, 3.037, 5.148], [3.985, 9.291, 7.538], [4.941, 5.082, 6.168], [9.963, 2.342, 10.755], [10.035, 4.465, 7.397], [1.264, 8.725, 8.127], [8.048, 9.364, 7.662], [1.68, 3.224, 8.194], [7.469, 8.053, 8.462], [2.223, 1.151, 16.097], [3.626, 7.352, 9.539], [2.32, 9.878, 12.3], [6.226, 5.941, 5.652], [8.746, 0.332, 5.532], [5.253, 4.359, 9.092], [4.269, 6.588, 10.86], [8.416, 2.32, 7.306], [9.301, 0.978, 10.238], [4.171, 3.168, 9.25], [5.539, 1.998, 6.081], [4.389, 0.881, 5.811], [0.133, 7.991, 10.236], [10.33, 0.161, 9.212], [7.869, 1.338, 9.588], [3.386, 0.126, 6.852], [2.032, 2.482, 10.54], [0.572, 4.682, 9.914], [2.026, 5.938, 6.016], [7.213, 9.786, 14.496], [5.08, 9.378, 11.464], [6.743, 3.694, 9.031], [6.88, 1.986, 5.159], [7.811, 8.13, 5.394], [4.512, 8.522, 8.839], [0.859, 4.606, 8.311], [10.243, 0.305, 15.175], [0.497, 4.511, 14.058], [1.22, 8.806, 6.505], [0.7, 3.392, 10.972], [5.209, 5.371, 10.35], [9.922, 4.499, 5.768], [8.8, 5.603, 5.373], [1.813, 5.718, 7.616], [5.887, 7.891, 8.321], [7.916, 9.185, 11.447], [0.505, 4.053, 12.43], [6.539, 9.958, 11.749], [4.932, 5.23, 7.772], [3.539, 5.602, 5.55], [1.895, 9.838, 10.663], [0.718, 3.082, 14.748], [0.9, 5.006, 5.252], [4.75, 9.701, 9.915], [0.901, 9.506, 9.476], [9.065, 10.338, 11.367], [7.872, 8.324, 10.033], [4.967, 3.49, 5.857], [1.839, 7.519, 5.762], [8.954, 8.532, 19.865], [8.409, 1.913, 5.734], [7.998, 6.759, 7.61], [3.024, 1.074, 8.096], [6.227, 5.176, 22.326], [7.339, 3.426, 22.036], [4.395, 10.146, 19.698], [10.06, 10.423, 21.838], [0.668, 5.254, 20.206], [7.669, 1.677, 23.85], [3.302, 10.368, 17.937], [4.86, 1.673, 23.802], [10.059, 3.419, 21.834], [3.563, 10.423, 23.425], [6.208, 5.401, 20.202], [2.091, 10.422, 22.033], [7.34, 10.428, 22.036], [8.943, 6.374, 16.293], [0.975, 1.673, 22.315], [3.496, 5.002, 19.833], [0.977, 8.673, 22.317], [2.419, 8.674, 23.847], [2.418, 1.676, 23.841], [8.815, 3.423, 23.423], [0.977, 5.172, 22.316], [7.385, 8.932, 18.731], [10.403, 7.519, 17.5], [6.926, 1.715, 16.795], [6.228, 8.677, 22.324], [4.22, 6.962, 14.539], [5.118, 2.754, 16.453], [8.262, 3.17, 19.152], [4.811, 10.426, 21.842], [4.514, 6.684, 19.719], [10.241, 3.562, 19.551], [8.814, 10.425, 23.424], [7.671, 5.174, 23.852], [10.297, 7.023, 19.532], [10.113, 1.674, 23.794], [4.861, 5.175, 23.8], [2.089, 6.923, 22.034], [6.225, 1.676, 22.325], [5.986, 8.624, 20.185], [0.892, 2.946, 18.053], [3.563, 6.922, 23.426], [3.561, 3.423, 23.425], [0.26, 9.266, 16.375], [10.058, 6.922, 21.834], [4.861, 8.673, 23.797], [0.88, 8.642, 20.179], [2.418, 5.173, 23.846], [9.778, 5.257, 14.836], [5.903, 1.754, 20.197], [8.817, 6.924, 23.425], [7.671, 8.68, 23.851], [3.184, 1.504, 19.797], [10.2, 10.306, 19.764], [0.577, 0.011, 17.964], [4.81, 6.924, 21.841], [10.113, 5.171, 23.791], [4.81, 3.423, 21.842], [2.09, 3.425, 22.029], [10.113, 8.668, 23.793], [3.548, 2.769, 17.698], [7.34, 5.073, 16.496], [1.961, 8.415, 12.867], [0.471, 1.66, 20.203], [5.576, 6.223, 15.887], [7.999, 9.615, 16.929], [7.339, 6.927, 22.041], [7.266, 5.034, 18.524], [4.31, 3.214, 19.698], [5.931, 10.473, 18.354], [3.525, 8.389, 19.652], [5.852, 3.451, 18.296], [7.638, 7.1, 17.975], [7.096, 1.692, 18.726], [1.732, 5.56, 14.222], [7.32, 4.329, 12.368], [7.811, 4.944, 11.52], [4.813, 0.912, 15.607], [5.157, 8.98, 16.286], [0.088, 7.32, 11.21], [8.28, 8.216, 12.69], [9.457, 8.148, 15.112], [2.1, 8.983, 15.736], [7.282, 7.116, 15.004], [3.595, 10.001, 16.226], [8.34, 0.445, 19.243], [3.94, 10.055, 12.364], [10.47, 6.628, 12.097], [1.666, 0.616, 13.061], [4.972, 4.394, 15.443], [2.782, 6.842, 13.552], [5.148, 6.288, 17.819], [8.313, 5.552, 10.668], [1.082, 1.328, 14.695], [6.516, 10.335, 16.133], [9.34, 5.326, 18.476], [2.075, 1.584, 18.06]]}, "structure_after_r2SCAN": {"cell_angstrom": [10.5, 10.5, 29.0], "elements": "Si O Si Si Si O O O O Si O O Si O O O O O Si O O Si O O Si Si O Si O Si O O O O Si O O Si O Si O O O Si Si O Si Si Si O Si O O O Si O O O O O O O O Si O O O O O Si O O Hf O Hf O O O O O O Hf O O O Hf Hf O Hf O O Hf Hf Hf O O Hf O Hf O O Hf Hf Hf O Hf O O O Hf O O Hf Hf Hf O O O O O O Hf O O Hf O O O O O O O O O O Hf O O Hf Hf O O O O Ti O O C O O C O O O O Ti O O O O O Ti O O Ti Ti O Ti", "tags": "000010011100010000011100110110011101101110000110110000111001101111001000221212122212212122222111211121122122221122122121122111222221111112111111111111111111111111111111", "positions_angstrom": [[8.664, 9.329, 6.142], [10.185, 8.838, 6.081], [7.684, 6.596, 5.995], [7.259, 2.282, 8.421], [8.213, 8.02, 14.092], [2.057, 10.131, 6.063], [5.978, 1.662, 7.627], [3.054, 6.066, 11.837], [5.18, 7.614, 11.583], [2.773, 2.401, 9.021], [9.453, 3.037, 5.148], [3.985, 9.291, 7.538], [4.941, 5.082, 6.168], [9.975, 2.27, 10.749], [10.035, 4.465, 7.397], [1.264, 8.725, 8.127], [8.048, 9.364, 7.662], [1.68, 3.224, 8.194], [7.469, 8.053, 8.462], [2.31, 0.436, 15.786], [3.621, 7.344, 9.521], [2.295, 9.792, 12.098], [6.226, 5.941, 5.652], [8.746, 0.332, 5.532], [5.256, 4.341, 9.083], [4.204, 6.525, 10.847], [8.416, 2.32, 7.306], [9.288, 0.923, 10.224], [4.188, 3.142, 9.199], [5.539, 1.998, 6.081], [4.389, 0.881, 5.811], [0.301, 8.164, 10.479], [10.298, 0.085, 9.22], [7.855, 1.324, 9.584], [3.386, 0.126, 6.852], [2.063, 2.426, 10.502], [0.543, 4.612, 9.908], [2.026, 5.938, 6.016], [7.442, 9.422, 14.279], [5.107, 9.234, 11.49], [6.758, 3.701, 9.016], [6.88, 1.986, 5.159], [7.811, 8.13, 5.394], [4.512, 8.522, 8.839], [0.859, 4.606, 8.311], [10.333, -0.148, 14.998], [0.691, 4.216, 14.02], [1.22, 8.806, 6.505], [0.726, 3.308, 10.927], [5.161, 5.309, 10.359], [9.922, 4.499, 5.768], [8.8, 5.603, 5.373], [1.813, 5.718, 7.616], [5.887, 7.891, 8.321], [7.976, 9.062, 11.418], [0.68, 3.837, 12.429], [6.575, 9.778, 11.786], [4.932, 5.23, 7.772], [3.539, 5.602, 5.55], [2.063, 10.03, 10.467], [0.962, 2.823, 14.777], [0.9, 5.006, 5.252], [4.784, 9.656, 9.96], [0.92, 9.468, 9.498], [9.026, 10.306, 11.37], [7.93, 8.265, 9.99], [4.967, 3.49, 5.857], [1.839, 7.519, 5.762], [9.145, 7.99, 19.692], [8.409, 1.913, 5.734], [7.998, 6.759, 7.61], [3.024, 1.074, 8.096], [6.438, 4.513, 21.959], [7.55, 2.763, 21.668], [4.584, 9.485, 19.349], [10.271, 9.761, 21.471], [0.86, 4.64, 19.85], [7.88, 1.014, 23.482], [3.504, 9.696, 17.562], [5.071, 1.011, 23.434], [10.27, 2.756, 21.467], [3.774, 9.76, 23.058], [6.397, 4.722, 19.824], [2.302, 9.76, 21.666], [7.551, 9.765, 21.669], [9.033, 6.024, 16.062], [1.186, 1.01, 21.948], [3.711, 4.357, 19.413], [1.188, 8.01, 21.95], [2.63, 8.011, 23.48], [2.629, 1.013, 23.474], [9.026, 2.76, 23.056], [1.188, 4.509, 21.949], [7.605, 8.326, 18.498], [10.56, 7.072, 17.187], [7.113, 1.093, 16.477], [6.439, 8.015, 21.957], [4.296, 6.483, 14.228], [5.274, 2.199, 16.148], [8.497, 2.509, 18.808], [5.022, 9.763, 21.474], [4.702, 6.069, 19.363], [10.49, 2.959, 19.153], [9.025, 9.763, 23.057], [7.882, 4.512, 23.485], [10.363, 6.387, 19.197], [10.324, 1.011, 23.427], [5.072, 4.512, 23.433], [2.3, 6.26, 21.667], [6.436, 1.014, 21.958], [6.146, 7.968, 19.834], [1.136, 2.319, 17.672], [3.774, 6.26, 23.059], [3.772, 2.76, 23.058], [0.54, 8.757, 15.987], [10.269, 6.259, 21.467], [5.072, 8.01, 23.43], [1.066, 7.949, 19.797], [2.629, 4.51, 23.479], [9.859, 4.816, 14.686], [6.134, 1.113, 19.826], [9.028, 6.261, 23.058], [7.882, 8.017, 23.484], [3.409, 0.832, 19.508], [10.423, 9.637, 19.426], [0.85, -0.622, 17.653], [5.021, 6.261, 21.474], [10.324, 4.509, 23.424], [5.021, 2.761, 21.475], [2.301, 2.762, 21.662], [10.324, 8.006, 23.426], [3.756, 2.037, 17.409], [7.444, 4.655, 16.2], [1.679, 8.282, 12.372], [0.79, 0.994, 19.774], [5.668, 5.706, 15.532], [8.069, 8.766, 16.604], [7.55, 6.264, 21.674], [7.544, 4.36, 18.201], [4.545, 2.592, 19.353], [6.139, 9.824, 18.013], [3.685, 7.766, 19.359], [6.059, 2.864, 17.936], [8.032, 6.399, 18.004], [7.324, 1.071, 18.376], [1.823, 5.36, 14.257], [6.769, 3.92, 12.899], [7.536, 4.451, 12.181], [4.956, 0.361, 15.308], [5.288, 8.43, 15.86], [0.581, 7.505, 11.504], [8.438, 7.959, 12.482], [9.664, 7.701, 14.804], [2.326, 8.29, 15.112], [7.426, 6.717, 14.738], [3.781, 9.465, 15.821], [8.59, -0.203, 18.812], [3.917, 9.792, 12.44], [10.676, 6.48, 12.036], [1.658, 0.503, 12.927], [5.013, 3.875, 15.226], [2.71, 6.768, 13.601], [5.303, 5.95, 17.438], [8.299, 4.978, 11.466], [1.123, 1.038, 14.599], [6.664, 9.768, 15.895], [9.653, 4.58, 18.054], [2.216, 0.891, 17.922]]}, "run_times": ["melt and quench of 2 cells with the learned potential PET-MAD, 64 runs (168 atoms): 2,254 to 6,858 s each on 4 vCPUs (AMD EPYC, Intel Xeon).", "r²SCAN relaxation, 124 runs (168 atoms): 97 to 1,110 s each on 16 vCPUs (AMD EPYC, Intel Xeon).", "HSE06 single point, 4 runs (168 atoms): 434 to 783 s each on 16 vCPUs (AMD EPYC, Intel Xeon)."]}